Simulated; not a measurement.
{"formula": "Sb2Se3", "space_group": "Pnma", "property": "point defect", "of": {"defect": "H on Se's site", "site": ["Se", "4c", 0.3721, 0.25, 0.5542]}, "method": {"name": "DD-RSH-CAM supercell at one k-point, with the atoms relaxed from where r²SCAN+rVV10 left them after a search in PBEsol, and corrected for its size, with r²SCAN+rVV10's changes of energy in a larger supercell of 120 atoms", "program": "VASP 6.6.1, with our DFT code for the band gap and the permittivities, and pydefect 0.10.1 for the correction", "known_error": "This sort of defect wasn't checked systematically, but donors' levels deeper than 0.1 eV were 0.4 eV from measured ones on average, and anion vacancies' 0.2 eV; those tests had no larger supercell and no relaxation in the hybrid. This method failed a later check on impurities of many sorts, though it would have passed without the cases in Ge. It missed 6 of 24 measured levels, and we allowed at most a fifth. With each missed one put at a band edge, it was off by 19% of the gap on average, and a guess of mid-gap by 28%. That leaves out 82 more, which it hadn't settled or hadn't been run for. Of the 17 in hosts other than Ge it missed 3, and was off by 14%, against that guess's 25%."}, "notes": ["Only the nearest neighbours are listed, so longer bonds may be left out. An element's sites are numbered in the order in which the structure lists them.", "The remaining notes are on the crystal's structure and ground state.", "Without spin–orbit coupling, a narrow gap in r²SCAN+rVV10 of a compound of Sb, Te, Hg or Tl can be too wide as well as too narrow."], "structure": {"cell": {"a": 12.011, "b": 3.989, "c": 11.603}, "sites": [["Sb", "4c", 0.0302, 0.25, 0.1709], ["Sb", "4c", 0.3552, 0.25, 0.9615], ["Se", "4c", 0.0531, 0.25, 0.6287], ["Se", "4c", 0.2104, 0.25, 0.306], ["Se", "4c", 0.3721, 0.25, 0.5542]], "relaxed_in": "r²SCAN+rVV10", "starting_structure": "a measured one from the Crystallography Open Database"}, "values": {"host_band_gap_eV": 1.38, "stable_charges": [1, -1], "transition_levels": [{"charges": "+1/-1", "above_valence_band_eV": 1.11, "below_conduction_band_eV": 0.27}]}, "ground_state": {"method": "r²SCAN+rVV10", "program": "our DFT code", "energy_above_hull_meV_per_atom": 0, "magnetic_order": "none"}, "notes_on_the_results": {"notes": ["Charges from +1 to −1 were calculated, in a supercell of 60 atoms whose images lie 11.6 Å apart. There, at one mean-value k-point, away from Γ, VASP relaxed 35 defect structures with PBEsol, and then, with r²SCAN+rVV10, the best at each charge that the defect held. A relaxation stops, often at its first step in the second functional, once it is predicted to gain under 4 meV more in the first or 8 meV in the second, and that gain is counted. One that runs out of steps may have up to 50 meV left. The size correction (after Kumagai and Oba) uses a static permittivity of 13 to 111 by axis. Each of three sites of Se had its own search through the charges. The numbers here are for the site Se3, on which the defect costs least in r²SCAN+rVV10, to within 0.05 eV, at a charge of −1.", "VASP then relaxed the perfect cell and three of the defect's structures in DD-RSH-CAM, on the same lattice but without dispersion forces. The perfect cell's atoms moved by up to 0.07 Å, which gained 0.55 eV, and the defect's structures were given the same moves beforehand. The valence-band top is the perfect cell's highest level, moved by r²SCAN's step from its k-point to the true top. The gap of 1.38 eV is DD-RSH-CAM's by our DFT code on r²SCAN's structure, plus the 0.04 eV by which relaxing widened it at the cell's k-point. These values leave out spin–orbit coupling, which narrows the ground state's gap by 0.08 eV. DD-RSH-CAM's share of exact exchange falls from 100% at short range to 7% at long range, which is the inverse of the crystal's electronic permittivity, and is half way between at 0.4 Å.", "With r²SCAN+rVV10, VASP also relaxed the states that are stable or nearly so in a larger supercell, of 120 atoms whose images lie 16.7 Å apart, and corrected them likewise. That changed their energies by −0.03 eV at +1, −0.02 eV at 0 and +0.01 eV at −1. DD-RSH-CAM wasn't run in that cell, and its energies at those charges are given the same changes.", "As the Fermi level rises through the gap, the defect's charge goes from +1 to −1. (+1/−1) lies 1.11 eV above the valence-band top and 0.27 eV below the conduction-band bottom. It takes more than one electron at once (negative U), and there the charge 0 lies 0.12 eV higher.", "Counting from the valence-band top, the study from r²SCAN+rVV10's energies, in HSE06's gap of 1.4 eV, has (+1/−1) at 0.95 eV. That puts (+1/−1) 0.46 eV below HSE06's conduction-band bottom.", "At a charge of +1, it has 1 Sb at 1.73 Å, where Se had 2 Sb at 2.64 Å (of which 1 Sb is now 3.56 Å away), and lies 0.9 Å off the site. At a charge of −1, it has 1 Sb at 1.72 Å, where Se had 2 Sb at 2.64 Å (of which 1 Sb is now 3.72 Å away), and lies 1.3 Å off the site, and one Sb atom has moved 0.8 Å towards the defect's site.", "The defect's own relaxation in DD-RSH-CAM gained 0.08 eV at +1, 0.05 eV at 0 and 0.06 eV at −1.", "The following capture's numbers are only for information, and aren't settled, since one of its two states isn't counted as stable. At a charge of −1 the defect can capture a hole from the valence-band top, which frees 0.99 eV. The atoms then move, by 10.5 amu^½ Å in mass-weighted distance, and give 0.67 eV to phonons, so the emission peaks at 0.32 eV. Of that relaxation, 0.08 eV is the correction for the cell's size, mostly for the ions' polarisation beyond it. The motion and its forces are only those within the cell. By the forces that set off that motion, the phonons' mean energy is 9 meV, and so the Huang–Rhys factor is 78. That makes the band 0.18 eV wide at half its height in the cold, and 0.44 eV at 300 K. The two states' parabolas cross 0.04 eV up, which is the classical barrier to capture without light. Any error in DD-RSH-CAM's gap passes into these energies. This capture is at the level (0/−1), 0.99 eV above the valence-band top and 0.39 eV below the conduction-band bottom. That isn't among the levels above, since the state at a charge of 0 misses being stable by 0.12 eV where it comes nearest. In that state, with one unpaired electron and 57% of the atoms' spin on one Sb, it has 1 Sb at 1.73 Å, where Se had 2 Sb at 2.64 Å (of which 1 Sb is now 3.52 Å away), and lies 1.0 Å off the site.", "The levels on the other sites are only for information, and are from r²SCAN+rVV10's energies in the first supercell, counted from HSE06's valence-band top. On Se2 it costs 0.01 eV more in mid-gap, and has (+1/−1) at 1.21 eV. On Se1 it costs 0.07 eV less in mid-gap, and has (+1/−1) at 1.08 eV.", "The functionals r²SCAN+rVV10, HSE06 and DD-RSH-CAM agree that this defect can turn positive (a donor level) or negative (an acceptor level), and that it is stable at a charge of +1 and −1. A level counts here however deep it is, and needn't dope the crystal. Further charges may be stable in r²SCAN+rVV10 and HSE06. The one level that can be compared is (+1/−1): r²SCAN+rVV10, HSE06 and DD-RSH-CAM put it 67%, 77% and 80% of the way up their gaps, and differ by 13% of the gap. These results aren't independent: each hybrid starts from r²SCAN+rVV10's structures and spins and tries no other charge, and r²SCAN+rVV10 takes HSE06's band edges."]}, "run_times": {"this_property": ["Our DFT code, r²SCAN DFPT permittivity and Born charges with their ground state (20 atoms, 40 k-points, 240-point k-mesh for the density and further k-points of its own for the field's response): 6.2 min on 16 vCPUs (AMD EPYC).", "Our DFT code, RPA@r²SCAN dielectric matrix at one q-point with its ground state (20 atoms, 2 k-points, 2,319 empty bands, 100 eV screening cutoff): 1.7 min on 16 vCPUs (AMD EPYC).", "Our DFT code, DD-RSH-CAM single point (20 atoms, 32 k-points): 3.4 min on 32 vCPUs (AMD EPYC).", "Our DFT code, DD-RSH-CAM's screened stand-in single point with band energies (20 atoms, 32 k-points, bands at 4 k-points): 4.3 min on 32 vCPUs (AMD EPYC).", "Our DFT code, r²SCAN single point (20 atoms, 20 k-points): 16 s on 4 vCPUs (AMD EPYC).", "Our DFT code, r²SCAN single point (20 atoms, 84 k-points): 13 s on 16 vCPUs (AMD EPYC).", "Our DFT code, r²SCAN single point with band energies, 3 runs (20 atoms, 20 k-points): from 10 s (bands at 41 k-points) to 18 s (bands at 59 k-points) on 16 vCPUs (AMD EPYC), summing to 44 s.", "Our DFT code, r²SCAN single point with band energies (20 atoms, 32 k-points, bands at 4 k-points): 24 s on 4 vCPUs (AMD EPYC).", "Our DFT code, HSE06 single point with band energies (20 atoms, 32 k-points, bands at 4 k-points): 4.3 min on 32 vCPUs (AMD EPYC).", "Our DFT code, r²SCAN DFPT Γ-point phonons, permittivity and Born charges with their ground state (20 atoms, 40 k-points, 240-point k-mesh for the density and further k-points of its own for the field's response): 8.1 min on 16 vCPUs (AMD EPYC).", "Our DFT code, r²SCAN DFPT Γ-point phonons with their ground state (20 atoms, 162 k-points): 3.9 min on 16 vCPUs (AMD EPYC).", "pydefect, finite-size charge corrections, 37 runs: 2 to 4 s each on 4 vCPUs, summing to 86 s.", "Its runs, timed or not, include those on the perfect crystal, and the semilocal search for the defect's structures."]}}